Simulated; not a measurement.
{"formula": "K3Ba2US6", "space_group": "C2/m", "property": "magnetic ordering temperature, exchange couplings and magnons", "method": {"name": "r²SCAN+rVV10 fit to collinear orders' energies, with a classical Monte Carlo", "program": "The DFT code and UppASD 6.0.2", "known_error": "Our tests had too few crystals with such spins to give its error."}, "notes": ["These values belong to the calculated collinear order, which may well not be the real one, and another order would have others.", "The couplings are from the energies of collinear orders, with the relaxed crystal held. 10 runs were made, in cells of up to 24 atoms. The k-meshes have 18 to 20 points.", "The Curie–Weiss temperature is much rougher than an ordering temperature, and can have the wrong sign where couplings compete.", "With the same couplings, quantum spins S would have mean-field and Curie–Weiss temperatures (S + 1)/S times as large as these classical ones.", "The remaining notes are on the crystal's structure and ground state.", "A partly filled 5f shell has several states in r²SCAN, and a calculation can end in one that is up to 0.1 eV per atom above the lowest, with another gap and another ranking of the magnetic orders.", "The ground state's moments on uranium are the spins alone, without the orbital moments that spin–orbit coupling brings. The real moments on uranium, and their order, may be quite different, or they may vanish.", "r²SCAN puts the filled 5f levels of uranium too high and the empty ones too low, so the real gap may be much wider than r²SCAN's.", "With spin–orbit coupling a gap in r²SCAN+rVV10 is usually too narrow, so it needn't be nearer the real one than the gap without.", "r²SCAN+rVV10 can choose the wrong magnetic order, or give one to a crystal that really has none."], "caution": "Some of these results are doubtful; see the notes after them.", "structure": {"cell": {"a": 7.605, "b": 13.149, "c": 7.623, "beta": 109.74}, "sites": [["K", "2a", 0, 0, 0], ["K", "4g", 0, 0.3306, 0], ["Ba", "4h", 0, 0.1663, 0.5], ["U", "2d", 0, 0.5, 0.5], ["S", "4i", 0.2856, 0, 0.7104], ["S", "8j", 0.2152, 0.3561, 0.714]], "relaxed_in": "r²SCAN+rVV10", "starting_structure": "a calculated one from the Alexandria database"}, "values": {"neel_temperature_K": null}, "ground_state": {"method": "r²SCAN+rVV10", "program": "dft", "energy_above_hull_meV_per_atom": 0, "magnetic_order": "antiferromagnetic", "kind_of_order_is_decided_in_this_method": false}, "notes_on_the_results": {"notes": ["The fit is too poor for any of the figures below to be given as a value. Such a misfit comes from couplings of more than two spins, from orbitals that are filled differently in different orders, or from longer couplings than could be fitted.", "They are fitted to E = −Σ J e·e over pairs of unit vectors, so a positive J favours parallel spins. There are 4 couplings, out to 8.8 Å, which take in those of longer bonds. Of the couplings, 3 are too small to tell from none, and taken as none. The fit misses the energies by 0.09 meV per spin, where those energies span 0.39 meV per spin. The spins are U 1.0 μB, by the orders' net moments. Spin–orbit coupling is left out, and the functional describes the f moments of U badly, so what follows may be far from the truth.", "The chief couplings in meV, each with the first atom's number of such neighbours and how their spins lie: U–U −0.13 (2 at 8.76 Å, opposed).", "All of one atom's couplings add up to: U +0.26 meV. In such a sum each counts as positive where it favours this order. In the model, parallel spins lie 0.27 meV per spin above this order, with the structure held.", "In the model this order is stable against every small turn, so no spiral, canting or other order lies lower.", "In a classical Monte Carlo (UppASD) it orders at 0.03 K, against 1.0 K in mean field. Its couplings of over a twentieth of the strongest join the spins only into chains. The Monte Carlo's figure then rests on what little holds the order together, and on the shape of the sample that was simulated, so it isn't given as a value. Whether and where the real crystal orders would also depend on quantum fluctuations and on the anisotropy, which is left out. The Curie–Weiss temperature is −1.0 K for these classical spins.", "Magnons, by UppASD's linear spin-wave theory without anisotropy: their band is 0.53 meV wide, and long waves travel at 0.70 km/s in the fastest direction. The long waves' speed in the slowest direction couldn't be settled. But the long waves depend too much on distant couplings for that to be given as a value.", "The remaining notes are on the crystal's structure and ground state.", "The magnetic order is undecided, since the lowest states are too close to rank with confidence. The spins lie 7.6 Å or more apart and hardly couple, so they would be paramagnetic at all but the lowest temperatures."]}, "run_times": {"this_property": ["r²SCAN+rVV10 single point, 10 runs (24 atoms, spin-polarised): from 14 s to 28 s (both of those: 18 k-points) on 16 vCPUs (Intel Xeon), summing to 2.9 min.", "UppASD, classical Heisenberg Monte Carlo temperature scan with the model's ground state and spin waves (2 spins and 2 couplings per cell, supercells of some thousands of spins): 16 s on 16 vCPUs (Intel Xeon).", "Together these used 51 vCPU-minutes."]}}